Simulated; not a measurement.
{"material": "amorphous SiO₂/largely crystalline HfO₂ with an oxide layer of 75% Tb and 25% Ti", "family": "dipole layers between amorphous silica and largely crystalline hafnia", "design": {"dopant": "Ti", "codopant": "Tb", "share": 75}, "added_cations_1e14_per_cm2": {"Tb": 5.44, "Ti": 1.81}, "method": "Learned potentials made this structure. NEP89 quenched the two films, and PET-MAD relaxed them, and then, with every mass set to 25 u, melted the middle of the stack at 5000 K, held it at 3200 K for 4.5 ps, cooled it to 1400 K in 9 ps and then to 100 K, and relaxed it. r²SCAN in our DFT code at 500 eV (PAW, Γ point, dipole correction) then relaxed it for up to 12 steps, towards 0.12 eV/Å. Atoms tagged 0 stayed where the potentials put them, and those tagged 2 moved as one body. The undoped stacks' and crystalline oxides' values were calculated beforehand in our DFT code, with the same PAW files. A threshold shift is the vacuum step of a blank, which is the same stack with a layer of HfO₂, less this stack's. The learned potential is poor for open 4f shells, so it melted Y in place of Tb, and only the DFT relaxation tells the two apart. There Tb is trivalent, with its 4f electrons held in the core, so their levels are left out of the gap.", "check_against_measurements": "This method missed its check: for six elements, differences between mean shifts were 0.32 V off, where 0.25 was allowed and predicting no change gives 0.44. That supports a large change's direction, and not its size. The other quantities are unchecked. No measured shift was compared for Tb. Measured with Ti alone, in other stacks: about +0.25 V for 1 nm of its oxide (Maeng et al., Applied Physics Letters 96, 082905, 2010).", "limits": "There is no silicon channel, gate metal or fixed charge, and the layer was put at the interface by hand. The potentials have no explicit long-range electrostatics. PET-MAD's energies favour large dipoles more than r²SCAN's do, so it probably exaggerates differences between layers. The slab's free faces can set its gap. The melt's height is fixed by an assumed volume for each oxide, which the added thickness mostly repeats.", "note": "This is one small glass. Its step scatters from glass to glass by 0.6 to 1.2 V, depending on the layer, so only the mean of many is a prediction. A state's shares are as our DFT code divides it among the atoms, and another division would give other shares.", "caution": "Some of these results are doubtful; see the notes after them.", "zero_of_the_shifts": "The blank only adds HfO₂ to HfO₂, which should shift nothing, yet its vacuum step lies 0.26 ± 0.05 V from that of the stack with no layer, for an unknown cause. So the zero of these shifts is unsure by about that much, and those from the blank were mostly more negative than the measured ones. This layer's mean shift is negative from the blank and positive from the stack with no layer, so the calculation doesn't show which way it moves a threshold.", "threshold_shift_of_all_cells_V": {"mean": -0.257, "standard_error": 0.068, "cells": 128, "mean_from_the_stack_with_no_layer": 0.008}, "r2SCAN": {"vacuum_step_hafnia_less_silica_eV": -3.173, "slab_gap_eV": 2.878, "highest_filled_state_shares": {"Si": 0.03, "O": 0.95, "Hf": 0.0, "Tb": 0.01, "Ti": 0.0}, "lowest_empty_state_shares": {"Si": 0.0, "O": 0.28, "Hf": 0.09, "Tb": 0.02, "Ti": 0.61}, "threshold_shift_V": 1.378, "largest_force_left_eV_per_angstrom": 0.081, "dopants": {"Tb": {"effective_coordination_number": 4.55, "oxygen_bond_angstrom": 2.244, "share_of_its_oxygens_on_Si": 0.48, "share_of_its_oxygens_on_Hf": 0.38}, "Ti": {"effective_coordination_number": 3.96, "oxygen_bond_angstrom": 1.844, "share_of_its_oxygens_on_Si": 0.0, "share_of_its_oxygens_on_Hf": 0.44}}, "Si_O_Si_bridges": 42, "oxygens_on_one_Si": 12, "O_O_bonds": 0}, "structure_from_the_learned_potentials": {"cell_angstrom": [10.5, 10.5, 29.0], "elements": "Si O O Si O O Si O O O O O O O O O O O Si Si O Si O O O O Si Si O O Si O O Si Si O Si O Si Si O O O O Si Si O O O O O O O Si Si O O O Si Si Si O O Si O O O Si O O O Si O O O O Hf O O O O Hf O O O O Hf O O O O O O Hf O Hf O O Hf O O O O Hf Hf Hf Hf Hf O Hf Hf Hf Hf O Hf Hf Hf O Hf O O O O Hf O Hf O O O O O O O O O O Hf O O Hf O Hf O O O Tb O O Ti O O O Tb O Tb Tb O O Ti Tb O Tb O O O", "tags": "001001101000110110010000100110111011001001111000011011011100100101110101111211211112112222121222212212221121211121221122111221112212122211222112111111111111111111111", "positions_angstrom": [[9.808, 4.388, 5.912], [6.827, 3.411, 7.706], [8.482, 5.809, 11.695], [0.954, 9.727, 6.359], [6.502, 7.398, 5.363], [4.822, 6.684, 9.843], [2.981, 4.49, 9.101], [2.878, 5.903, 8.268], [8.545, 7.495, 9.706], [0.759, 0.532, 5.374], [5.803, 4.938, 5.915], [9.678, 7.114, 7.367], [6.582, 3.742, 10.353], [3.501, 1.872, 11.487], [9.866, 4.404, 7.527], [3.258, 8.495, 9.067], [0.046, 5.382, 15.925], [4.779, 7.23, 7.2], [6.358, 0.833, 6.347], [9.514, 1.781, 10.502], [8.28, 4.0, 5.518], [10.03, 7.358, 5.804], [0.396, 3.266, 5.419], [7.738, 0.859, 7.246], [8.341, 1.981, 11.588], [0.888, 8.255, 5.678], [6.811, 3.658, 6.109], [9.502, 6.64, 10.733], [4.695, 10.113, 10.797], [4.859, 0.7, 7.064], [10.485, 4.249, 8.996], [5.551, 5.508, 12.111], [5.927, 1.771, 12.12], [3.263, 0.778, 7.498], [5.815, 3.182, 8.993], [3.272, 4.805, 10.672], [3.914, 7.117, 8.544], [10.159, 9.804, 7.381], [3.143, 4.417, 15.357], [6.037, 6.415, 6.559], [4.265, 3.652, 8.525], [9.842, 4.593, 13.55], [5.545, 1.671, 9.526], [1.547, 3.774, 8.938], [4.312, 5.946, 11.212], [0.844, 1.93, 6.224], [7.196, 6.24, 7.717], [6.655, 10.052, 5.366], [10.175, 5.834, 5.237], [10.154, 2.955, 15.663], [9.544, 3.191, 9.726], [2.39, 1.992, 6.787], [10.394, 5.63, 9.825], [4.874, 1.244, 10.974], [7.415, 8.677, 5.761], [10.456, 7.529, 11.629], [0.376, 1.507, 11.218], [3.061, 0.637, 9.089], [9.21, 0.554, 7.893], [8.287, 7.394, 8.136], [0.261, 4.187, 14.81], [6.299, 2.237, 5.503], [8.869, 8.301, 5.116], [3.276, 9.805, 10.021], [10.222, 1.77, 7.424], [7.381, 3.811, 13.035], [4.695, 4.28, 14.905], [7.018, 2.902, 11.712], [7.6, 8.695, 7.403], [9.069, 0.579, 9.485], [2.43, 9.941, 7.027], [8.328, 5.138, 13.138], [6.134, 2.37, 18.946], [7.681, 6.163, 14.254], [6.314, 5.382, 20.288], [6.257, 9.043, 23.872], [4.723, 6.524, 19.69], [1.246, 8.67, 19.25], [2.759, 9.045, 23.874], [7.835, 2.881, 16.641], [1.046, 0.572, 18.257], [9.95, 9.534, 18.376], [6.515, 7.721, 19.36], [4.504, 6.64, 21.87], [1.846, 3.913, 14.428], [1.532, 6.126, 18.099], [4.502, 2.642, 23.446], [9.755, 6.604, 23.831], [1.005, 9.364, 22.061], [2.755, 3.791, 23.884], [8.317, 5.478, 17.916], [6.253, 1.349, 23.817], [4.491, 5.23, 18.259], [2.756, 10.48, 22.341], [0.998, 1.394, 21.861], [6.257, 10.48, 22.344], [4.501, 1.389, 21.861], [9.821, 5.41, 20.253], [9.757, 10.484, 22.347], [9.757, 9.047, 23.879], [10.006, 7.792, 17.194], [4.506, 9.362, 22.055], [8.006, 1.393, 21.865], [4.507, 7.896, 23.451], [0.73, 1.912, 19.639], [7.82, 1.343, 19.71], [1.003, 2.642, 23.451], [2.656, 4.405, 18.484], [6.25, 3.791, 23.874], [0.73, 6.839, 19.832], [8.051, 6.367, 19.673], [9.387, 3.889, 17.449], [8.008, 7.896, 23.452], [0.322, 8.068, 14.633], [6.254, 5.231, 22.35], [2.754, 5.231, 22.357], [2.718, 9.713, 18.378], [2.846, 2.749, 19.665], [1.006, 7.898, 23.456], [9.754, 1.352, 23.822], [9.404, 7.918, 19.683], [7.927, 10.303, 18.413], [7.892, 9.618, 14.433], [9.756, 5.234, 22.358], [8.009, 6.642, 21.869], [1.239, 7.079, 16.341], [1.984, 9.019, 16.579], [6.098, 0.106, 20.228], [8.006, 4.116, 22.064], [8.01, 9.365, 22.059], [2.742, 5.691, 20.233], [2.756, 6.603, 23.827], [4.472, 0.355, 18.047], [2.751, 1.349, 23.812], [1.005, 4.118, 22.069], [6.259, 6.6, 23.822], [6.034, 9.368, 18.398], [9.765, 0.354, 20.172], [4.501, 4.113, 22.059], [8.004, 2.645, 23.451], [9.753, 3.793, 23.883], [4.467, 1.509, 19.792], [2.913, 0.161, 20.213], [1.002, 6.645, 21.873], [0.78, 3.534, 18.356], [5.194, 6.356, 13.955], [6.157, 1.027, 15.498], [6.586, 8.702, 16.581], [0.843, 9.865, 15.077], [9.216, 2.64, 19.139], [5.199, 8.529, 14.181], [2.23, 9.809, 13.93], [1.865, 1.045, 12.493], [4.147, 8.293, 18.725], [5.702, 2.832, 16.599], [8.706, 1.218, 15.193], [3.476, 6.832, 12.332], [9.787, 10.23, 16.412], [6.188, 9.711, 15.01], [1.733, 8.066, 12.559], [2.144, 9.679, 11.164], [8.634, 7.823, 15.474], [2.849, 6.039, 15.502], [3.157, 3.498, 16.716], [0.094, 0.707, 14.121]]}, "structure_after_r2SCAN": {"cell_angstrom": [10.5, 10.5, 29.0], "elements": "Si O O Si O O Si O O O O O O O O O O O Si Si O Si O O O O Si Si O O Si O O Si Si O Si O Si Si O O O O Si Si O O O O O O O Si Si O O O Si Si Si O O Si O O O Si O O O Si O O O O Hf O O O O Hf O O O O Hf O O O O O O Hf O Hf O O Hf O O O O Hf Hf Hf Hf Hf O Hf Hf Hf Hf O Hf Hf Hf O Hf O O O O Hf O Hf O O O O O O O O O O Hf O O Hf O Hf O O O Tb O O Ti O O O Tb O Tb Tb O O Ti Tb O Tb O O O", "tags": "001001101000110110010000100110111011001001111000011011011100100101110101111211211112112222121222212212221121211121221122111221112212122211222112111111111111111111111", "positions_angstrom": [[9.808, 4.388, 5.912], [6.827, 3.411, 7.706], [8.448, 5.825, 11.646], [0.954, 9.727, 6.359], [6.502, 7.398, 5.363], [4.83, 6.678, 9.832], [2.978, 4.488, 9.093], [2.878, 5.903, 8.268], [8.548, 7.523, 9.703], [0.759, 0.532, 5.374], [5.803, 4.938, 5.915], [9.678, 7.114, 7.367], [6.583, 3.733, 10.357], [3.565, 1.916, 11.451], [9.866, 4.404, 7.527], [3.259, 8.491, 9.084], [-0.012, 5.411, 15.9], [4.779, 7.23, 7.2], [6.358, 0.833, 6.347], [9.524, 1.79, 10.49], [8.28, 4.0, 5.518], [10.03, 7.358, 5.804], [0.396, 3.266, 5.419], [7.738, 0.859, 7.246], [8.399, 2.014, 11.633], [0.888, 8.255, 5.678], [6.811, 3.658, 6.109], [9.497, 6.654, 10.713], [4.722, 10.116, 10.788], [4.859, 0.7, 7.064], [10.485, 4.259, 8.99], [5.547, 5.516, 12.102], [5.984, 1.737, 12.101], [3.263, 0.778, 7.498], [5.819, 3.185, 8.983], [3.272, 4.806, 10.665], [3.914, 7.117, 8.544], [10.159, 9.804, 7.381], [3.054, 4.501, 15.311], [6.037, 6.415, 6.559], [4.265, 3.652, 8.525], [9.797, 4.671, 13.513], [5.58, 1.664, 9.502], [1.544, 3.777, 8.94], [4.312, 5.945, 11.193], [0.844, 1.93, 6.224], [7.196, 6.24, 7.717], [6.655, 10.052, 5.366], [10.175, 5.834, 5.237], [10.083, 2.996, 15.598], [9.546, 3.207, 9.737], [2.39, 1.992, 6.787], [10.4, 5.643, 9.823], [4.92, 1.244, 10.95], [7.415, 8.677, 5.761], [10.434, 7.541, 11.636], [0.402, 1.482, 11.163], [3.074, 0.642, 9.092], [9.21, 0.554, 7.893], [8.287, 7.394, 8.136], [0.199, 4.235, 14.766], [6.299, 2.237, 5.503], [8.869, 8.301, 5.116], [3.304, 9.812, 10.016], [10.222, 1.77, 7.424], [7.364, 3.827, 13.037], [4.61, 4.357, 14.88], [7.045, 2.902, 11.706], [7.6, 8.695, 7.403], [9.044, 0.595, 9.488], [2.43, 9.941, 7.027], [8.276, 5.185, 13.094], [6.047, 2.423, 18.909], [7.632, 6.233, 14.195], [6.212, 5.46, 20.242], [6.158, 9.124, 23.82], [4.63, 6.6, 19.624], [1.142, 8.74, 19.21], [2.66, 9.126, 23.821], [7.759, 2.888, 16.579], [0.937, 0.636, 18.166], [9.841, 9.579, 18.281], [6.426, 7.759, 19.219], [4.404, 6.721, 21.817], [1.78, 3.97, 14.372], [1.435, 6.2, 18.054], [4.402, 2.723, 23.393], [9.656, 6.685, 23.778], [0.906, 9.446, 22.008], [2.656, 3.872, 23.831], [8.231, 5.484, 17.875], [6.154, 1.43, 23.764], [4.388, 5.312, 18.203], [2.656, 10.561, 22.288], [0.898, 1.475, 21.808], [6.158, 10.561, 22.291], [4.402, 1.47, 21.808], [9.722, 5.479, 20.213], [9.657, 10.565, 22.294], [9.658, 9.128, 23.826], [9.891, 7.834, 17.131], [4.407, 9.444, 22.002], [7.906, 1.474, 21.812], [4.408, 7.977, 23.398], [0.647, 1.948, 19.57], [7.734, 1.383, 19.654], [0.904, 2.723, 23.398], [2.547, 4.477, 18.443], [6.151, 3.872, 23.821], [0.624, 6.911, 19.776], [7.953, 6.413, 19.599], [9.306, 3.914, 17.375], [7.909, 7.977, 23.399], [0.26, 8.142, 14.586], [6.154, 5.312, 22.297], [2.655, 5.312, 22.304], [2.616, 9.775, 18.331], [2.767, 2.813, 19.606], [0.907, 7.979, 23.403], [9.654, 1.432, 23.769], [9.297, 7.967, 19.598], [7.829, 10.346, 18.37], [7.753, 9.737, 14.291], [9.656, 5.315, 22.304], [7.91, 6.723, 21.816], [1.133, 7.134, 16.285], [1.868, 9.07, 16.562], [5.999, 0.161, 20.175], [7.907, 4.197, 22.011], [7.91, 9.446, 22.006], [2.645, 5.755, 20.188], [2.656, 6.684, 23.774], [4.367, 0.424, 17.992], [2.652, 1.43, 23.759], [0.905, 4.198, 22.016], [6.159, 6.681, 23.769], [5.94, 9.429, 18.305], [9.675, 0.41, 20.125], [4.402, 4.194, 22.006], [7.904, 2.726, 23.398], [9.654, 3.874, 23.83], [4.377, 1.568, 19.733], [2.791, 0.242, 20.161], [0.902, 6.726, 21.82], [0.686, 3.593, 18.324], [5.168, 6.418, 13.927], [5.994, 1.096, 15.432], [6.501, 8.817, 16.484], [0.792, 9.943, 15.024], [9.128, 2.661, 19.056], [5.041, 8.615, 14.14], [2.202, 9.872, 13.937], [1.91, 1.111, 12.459], [4.053, 8.37, 18.682], [5.612, 2.901, 16.542], [8.602, 1.287, 15.049], [3.477, 6.844, 12.303], [9.622, 10.241, 16.314], [6.06, 9.807, 14.906], [1.731, 8.086, 12.55], [2.187, 9.71, 11.183], [8.555, 7.976, 15.355], [2.748, 6.117, 15.444], [3.027, 3.593, 16.671], [0.059, 0.779, 14.087]]}, "notes_on_the_results": {"known_limit": "Where our DFT code holds a lanthanide's 4f shell in the core, it uses pslibrary's PAW files with an added f projector. That projector was set by agreement with VASP, so a repeat in VASP isn't wholly independent. "}, "run_times": ["melt and quench of 2 cells with the learned potential PET-MAD, 64 runs (165 atoms): 2,053 to 5,616 s each on 4 vCPUs (AMD EPYC, Intel Xeon).", "r²SCAN relaxation in our DFT code, 128 runs (165 atoms): 130 to 933 s each on 16 vCPUs (AMD EPYC, Intel Xeon).", "HSE06 single point in our DFT code, 4 runs (165 atoms): 661 to 766 s each on 16 vCPUs (AMD EPYC)."]}